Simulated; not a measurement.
{"formula": "Sr2Ca2CoFe3O12", "space_group": "Pm", "property": "Bader charges", "method": {"name": "r²SCAN+U (U = 2.3 eV on Co and 2.5 eV on Fe), with Bader's analysis of the density", "program": "our DFT code", "known_error": "In our tests on over 100 crystals, our DFT code's and VASP's mean charges of an element differed by 0.01 e in the median, and by about 0.3 e at most, in perchlorates, where our DFT code's match a calculation with all the electrons."}, "notes": ["Sites are numbered by element in the order of the structure's list, and are given only where an element's atoms differ by 0.05 e or more.", "A Bader charge is not an oxidation state: in a salt it's usually smaller, and in an alloy it also counts how the atoms share the space.", "Our own script averages the atoms' charges, and gives any maximum of the density on a bond between two like atoms of a non-metal or metalloid to those atoms.", "Electrons between the atoms, as in an electride, count as an atom's unless the density has a maximum there.", "The remaining notes are on the crystal's structure and ground state.", "r²SCAN+U can choose the wrong magnetic order, or give one to a crystal that really has none."], "caution": "The crystal's structure or ground state is in some doubt; see the notes after the results.", "values": {"mean_charges_e": {"Sr": 1.62, "Ca": 1.63, "Co": 1.77, "Fe": 1.97, "O": -1.18}, "charges_of_unlike_sites_e": {"O1": -1.16, "O2": -1.19, "O3": -1.19, "O4": -1.21, "O5": -1.17, "O6": -1.15, "O7": -1.2, "O8": -1.21, "O9": -1.15, "O10": -1.16, "O11": -1.18, "O12": -1.16, "O13": -1.19, "O14": -1.22, "O15": -1.19, "O16": -1.18}, "mean_basin_volumes_Å3": {"Sr": 14.7, "Ca": 11.5, "Co": 6.9, "Fe": 6.7, "O": 11.9}}, "structure": {"cell": {"a": 7.577, "b": 7.63, "c": 7.663, "beta": 89.71}, "sites": [["Sr", "1a", 0.0074, 0, 0.0021], ["Sr", "1a", 0.5032, 0, 0.0048], ["Sr", "1b", 0, 0.5, 0], ["Sr", "1b", 0.4807, 0.5, 0.5032], ["Ca", "1a", -0.0067, 0, 0.503], ["Ca", "1a", 0.4831, 0, 0.5044], ["Ca", "1b", -0.0207, 0.5, 0.4961], ["Ca", "1b", 0.4928, 0.5, 0.0012], ["Co", "2c", 0.2438, 0.2505, 0.7489], ["Fe", "2c", 0.2435, 0.2508, 0.2547], ["Fe", "2c", 0.7435, 0.2494, 0.2543], ["Fe", "2c", 0.7439, 0.2496, 0.7507], ["O", "1a", 0.2257, 0, 0.707], ["O", "1a", 0.2224, 0, 0.2892], ["O", "1a", 0.7648, 0, 0.2329], ["O", "1a", 0.7599, 0, 0.7723], ["O", "1b", 0.2726, 0.5, 0.2204], ["O", "1b", 0.2712, 0.5, 0.7889], ["O", "1b", 0.7276, 0.5, 0.2756], ["O", "1b", 0.7357, 0.5, 0.7274], ["O", "2c", 0.0058, 0.264, 0.7663], ["O", "2c", 0.2166, 0.2874, 0.4934], ["O", "2c", 0.2618, 0.224, 1.0122], ["O", "2c", 0.4834, 0.2302, 0.7283], ["O", "2c", 0.4942, 0.2254, 0.2801], ["O", "2c", 0.7204, 0.2743, -0.0004], ["O", "2c", 0.7672, 0.227, 0.5051], ["O", "2c", 0.9928, 0.2698, 0.2372]], "relaxed_in": "r²SCAN+U (U = 2.3 eV on Co and 2.5 eV on Fe)", "starting_structure": "a calculated one from the Materials Project"}, "ground_state": {"method": "r²SCAN+U", "program": "our DFT code", "energy_above_hull_meV_per_atom": 45, "magnetic_order": "ferromagnetic"}, "notes_on_the_results": {"notes": ["The remaining notes are on the crystal's structure and ground state.", "The crystal comes out as a metal with its U, which suits insulators: a U favours moments, and an order of charges or orbitals that would open a gap can be missed."]}, "run_times": {"this_property": ["Our DFT code, r²SCAN+U single point with Bader charges (40 atoms, 200 k-points, spin-polarised): 6.5 min on 16 vCPUs (AMD EPYC)."]}}